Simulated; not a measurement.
{"formula": "Hf3TiC4", "space_group": "Cmmm", "property": "relaxed structure and formation energy", "method": {"name": "r²SCAN", "program": "dft", "known_error": "On alloys and other crystals with few anions or none in our tests, it missed measured formation enthalpies by 0.05 eV per atom and volumes by 1.5% on average. Its competing phases and elements may have used one too. Put on one zero, their energies agreed within 0.13 meV per atom in nine of ten, but about one magnetic run in fifty ended in another state."}, "notes": ["A learned potential took the relaxation's first steps, and DFT finished it. No distortion of lower symmetry was looked for, except any that an order of spins or orbitals brings, so the crystal may be unstable against one.", "The values with spin–orbit coupling rest on a further run, with no atom moved. All the others leave it out.", "The hull is built from a list of measured and predicted phases of these elements, in the same method. Most of those were relaxed by a learned potential and then loosely by DFT, which in a few left the potential's cell as it was.", "In our tests the cohesive energies of 22 transition metals missed by 0.4 eV per atom on average, and a compound carries its elements' errors in proportion.", "The states at the Fermi level are averaged over about 0.1 eV.", "A label such as Hf1 counts that element's sites, in the structure's order.", "The formation energy is relative to hcp Hf, ω-Ti (lower in r²SCAN than its usual form) and graphite.", "Our list of phases has no other structure of this formula, so none was compared."], "values": {"formation_energy_eV_per_atom": -1.02, "energy_above_hull_meV_per_atom": 39, "cohesive_energy_eV_per_atom": 7.8, "band_gap_eV": 0.0, "states_at_fermi_level_per_eV_per_atom": 0.12, "unenhanced_sommerfeld_coefficient_mJ_per_K2_per_mol_of_atoms": 0.27, "density_g_per_cm3": 10.98, "volume_Å3_per_atom": 11.94, "magnetic_order": "none", "formation_energy_with_spin_orbit_eV_per_atom": -1.022, "band_gap_with_spin_orbit_eV": 0.0, "states_at_fermi_level_with_spin_orbit_per_eV_per_atom": 0.12, "dimensions_of_bonding": 3, "is_polar": false, "nearest_neighbours_Å": {"Ti–C": 2.25, "Hf–C": 2.28}, "neighbours": {"Hf1": "6 C at 2.32 Å, 2 Ti at 3.23 Å and 10 Hf (8 at 3.23 and 2 at 3.24 Å) [HfC₆ octahedron]", "Hf2": "6 C (2 at 2.28 and 4 at 2.29 Å), 8 Hf (6 at 3.23 and 2 at 3.24 Å) and 4 Ti at 3.23 Å [HfC₆ octahedron]", "Ti": "6 C at 2.25 Å, 10 Hf at 3.23 Å and 2 Ti at 3.24 Å [TiC₆ octahedron]", "C1": "2 Ti at 2.25 Å and 4 Hf (2 at 2.28 and 2 at 2.32 Å)", "C2": "1 Ti at 2.25 Å and 5 Hf (4 at 2.29 and 1 at 2.32 Å)"}, "lowest_mixture_of_other_formulas": [{"formula": "HfC", "space_group": "Fm-3m", "share_of_atoms": 0.75, "formation_energy_eV_per_atom": -1.086, "structure_is_from": "the Materials Project"}, {"formula": "TiC", "space_group": "Fm-3m", "share_of_atoms": 0.25, "formation_energy_eV_per_atom": -0.98, "structure_is_from": "the Materials Project"}], "energy_above_that_mixture_meV_per_atom": 39}, "structure": {"cell": {"a": 6.461, "b": 9.138, "c": 3.235}, "sites": [["Hf", "2a", 0, 0, 0], ["Hf", "4f", 0.25, 0.25, 0.5], ["Ti", "2b", 0.5, 0, 0], ["C", "4h", 0.2571, 0, 0.5], ["C", "4i", 0, 0.2535, 0]], "relaxed_in": "r²SCAN", "before_relaxation": {"source": "a calculated one from the Alexandria database", "space_group": "Cmmm", "cell": {"a": 6.476, "b": 9.158, "c": 3.241}, "sites": [["Hf", "2a", 0, 0, 0], ["Hf", "4f", 0.25, 0.25, 0.5], ["Ti", "2b", 0.5, 0, 0], ["C", "4h", 0.2572, 0, 0.5], ["C", "4i", 0, 0.2536, 0]]}}, "notes_on_the_results": {"notes": ["No lower state came from starting with parallel spins.", "Its electrons could fill whole bands, but these overlap the next by at least 1.61 eV."]}, "run_times": {"relaxation_and_ground_state": ["The learned potential PET-MAD, first guess at the structure, which DFT may not use (8 atoms): 14 s on 4 vCPUs (Intel Xeon).", "r²SCAN single point, 5 runs (8 atoms): from 8 s (96 k-points, spin-polarised) to 17 s (960 k-points) on 4 vCPUs (AMD EPYC), summing to 60 s.", "r²SCAN relaxation (8 atoms, 384 k-points, 5 steps): 7 s on 16 vCPUs (AMD EPYC).", "r²SCAN single point with band energies (8 atoms, 432 k-points, bands at 336 k-points): 9 s on 16 vCPUs (AMD EPYC).", "r²SCAN single point with density of states (8 atoms, 250 k-points, 2,000-point k-mesh for the density of states): 8 s on 16 vCPUs (AMD EPYC).", "r²SCAN+SOC single point with density of states (8 atoms, 250 k-points, 2,000-point k-mesh for the density of states): 29 s on 16 vCPUs (AMD EPYC).", "Together these used 19 vCPU-minutes."]}}